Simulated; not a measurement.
{"formula": "Ca2CuSi", "space_group": "Amm2", "property": "electric field gradients and quadrupole couplings", "method": {"name": "r²SCAN", "program": "dft", "known_error": "In our tests on 74 crystals, 83 quadrupole couplings of various elements lay typically 10% from the measured ones, and within 25% four times in five, though small ones can be far off."}, "notes": ["The gradients are for atoms at rest. Vzz is the tensor's principal value of largest size. A coupling is the size of eQVzz/h, for the isotope's tabulated quadrupole moment Q (Stone, IAEA, INDC(NDS)-0833, 2021). A site's number counts its element's sites in the structure's order."], "caution": "Some of these results are doubtful; see the notes after them.", "structure": {"cell": {"a": 4.27, "b": 4.569, "c": 9.896}, "sites": [["Ca", "2a", 0, 0, 0], ["Ca", "2b", 0.5, 0, 0.2899], ["Cu", "2a", 0, 0, 0.6892], ["Si", "2b", 0.5, 0, 0.5979]], "relaxed_in": "r²SCAN", "starting_structure": "a calculated one from the Alexandria database"}, "values": {"sites": {"Ca1": {"Vzz_1e21_V_per_m2": -1.21, "asymmetry": 0.84, "isotope": "43Ca", "quadrupole_coupling_size_MHz": 1.2, "highest_NQR_line_MHz": 0.237}, "Ca2": {"Vzz_1e21_V_per_m2": 0.69, "asymmetry": 0.77, "isotope": "43Ca", "quadrupole_coupling_size_MHz": 0.681, "highest_NQR_line_MHz": 0.137}, "Cu": {"Vzz_1e21_V_per_m2": -6.93, "asymmetry": 0.42, "Vzz_axis": "along a", "isotope": "63Cu", "quadrupole_coupling_size_MHz": 36.9, "highest_NQR_line_MHz": 19.0}, "Si": {"Vzz_1e21_V_per_m2": 2.63, "asymmetry": 0.28}}}, "ground_state": {"method": "r²SCAN", "program": "dft", "energy_above_hull_meV_per_atom": 61, "magnetic_order": "none"}, "notes_on_the_results": {"notes": ["By Löwdin's projections, Cu's d orbitals hold 9.73 electrons, and dxy + dx²−y² − (dxz + dyz)/2 − dz² is +0.08, with z along the axis of Vzz. These counts move charge from anions to cations, so they compare only between sites with like neighbours, and to about 0.03 electron. A positive imbalance makes Vzz more positive, but uneven p orbitals, which aren't counted, often outweigh it.", "At Ca1, Ca2 and Si, a coarser mesh of k-points may change the gradient by up to a quarter, or by 0.04 × 10²¹ V/m² where it is small.", "Where the asymmetry is near 1, Vzz's sign and axis say little.", "The remaining notes are on the crystal's structure and ground state.", "Another structure of this formula, one from Alexandria in space group R3m, lies 27 meV per atom below the crystal."]}, "run_times": {"this_property": ["r²SCAN single point with electric field gradients, 2 runs (4 atoms): 13 s (4,032 k-points) and 31 s (10,500 k-points) on 16 vCPUs (Intel Xeon).", "r²SCAN single point (4 atoms, 2,200 k-points): 40 s on 4 vCPUs (Intel Xeon).", "Together these used 14 vCPU-minutes."]}}